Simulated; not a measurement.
{"property": "binding of a point defect to a dislocation", "host": "InP", "host_structure": "zinc-blende", "dislocation": "perfect 60° dislocation", "burgers_vector": "1/2⟨110⟩, 4.18 Å long", "line": "⟨110⟩", "glide_plane": "{111}", "core": "P core", "form": "glide set, with a 5/7 ring and a single period (rings as seen along the line)", "defect": "P in place of In", "series": ["Substitutes for In, and its vacancy, at the perfect 60° dislocation (P core) in InP, by defect", "P in place of In at the dislocations of InP, by dislocation"], "definition": "The defect's energy in the perfect crystal less that at its best place found at the core, each over the same cell without it, so that a positive value means attraction. The defect is defined by the atoms added and removed, and may take any shape. The main value has the Fermi level 63% of the way up each method's own gap, which is about as near to the middle as the clean cores stay neutral in HSE06, and on each side the charge that HSE06 makes stable there, among those found. The cores' own bands keep their filling.", "cell": "A periodic cell of 576 atoms, 16.7 Å long along the line, has two straight dislocations of opposite sign. Each lies 20 Å from the nearest other, and the cell was strained to cancel its mean stress, except along the line. They were begun undissociated, and the cell is too small for widely split partials. The two cores are chemically unlike, and can carry opposite charges, which shifts each one's electrostatic potential. One dislocation takes the defect.", "method": "Plane-wave PAW DFT in our DFT code, at 0 K, with no vibrations or spin–orbit coupling. Every run has a cutoff of 330 eV (the middle of its fade, and below the program's default for many elements) and Gaussian smearing of 0.01 eV. r²SCAN relaxed the structures, at its own lattice. The values in HSE06 and a dielectric-dependent r²SCAN hybrid (10.3% exact exchange, which is 1/ε∞ in r²SCAN) are single points on those. Each supercell's energy follows our DFT code's search for lower electronic states, magnetic ones included. The reference is a perfect supercell of 576 atoms with the same length along the line. Forces are under 0.02 eV/Å, at the k-point (¼, ¼, ¼). Charged cells have Kumagai and Oba's correction, with r²SCAN's static permittivity (a mean of 12.7), and the two cells are aligned by the potential at the atoms farthest from the cores. A charge counts only where our own test finds its carriers bound to the defect, and not spread through the cell or along a core. A carrier that only a hybrid's own relaxation would trap is missed.", "search": "At the core the learned potential PET-MAD made 57 relaxations, from unlike sites and from random leaps. At each charge of the main search another learned potential relaxed 37 starts. DFT relaxed 46 structures: the lowest of those and some sites picked for their strain or bonding, and at other charges its own lowest and some with a bond opened. The perfect crystal was searched likewise, with 14 in DFT.", "known_errors": "This kind of calculation missed its small check against measurements. In Si, r²SCAN binds neutral O 44% and neutral B 90% more strongly than measured, and neutral Au 53% more weakly, though measurements average over sites. A weaker check of sites, mostly against images of nitride alloys, passed with 9 of 10: in eight cases in GaN, AlN and diamond (four from one experiment) r²SCAN puts the solute on the observed side of the core, as its size alone would, and in GaN it picks the dislocation that gathers more Al, but not the one that gathers more Mg. Binding energies in other hosts, and the charge levels, are unchecked. In 15 repeats, a cell with 1.8 times the atoms changed r²SCAN's binding by 0.025 eV (3%) on average, and by up to 0.08 eV (20%) for a charged dopant in GaAs. In 5, a longer line changed it by 0.016 eV (1%) on average. In 29 random cases, two searches from different seeds, one twice as wide and neither with exchanges of atoms, gave main values within 0.05 eV in 25. For a vacancy and an interstitial in SiC they differed by 0.6 and 0.7 eV (19 and 66%). In 6 cases the energy at some charge differed by over 0.1 eV, so the other charges and the levels are less sure. On 67 bindings in 14 semiconductors, r²SCAN in VASP differed by 0.024 eV (2%) on average, and at most by 0.18 eV (43%), for Cu in InP. That leaves out five in which VASP ended in another spin state, and those in which it gave no value. In 58 tests of r²SCAN, PBEsol and RPBE on small cells, these settings gave forces within 0.5% of those at 600 eV with the default cores.", "doubts": ["A charged defect's binding here includes the electrostatic potential of a charged line, which depends on the distance to the other core, and in a real crystal on its screening."], "charge": {"at_the_core": 2, "in_the_perfect_crystal": 2}, "binding_energy_eV": {"r²SCAN": 1.85, "HSE06": 1.98, "dielectric-dependent r²SCAN hybrid": 1.94}, "agreement": "All find attraction. They span 0.13 eV, or 7% of their mean size.", "by_charge": {"+3": {"r²SCAN at the core": "3 P at 2.22–2.28 Å, 1.0 μB, but not stable while the clean core is neutral, so the core itself may hold these carriers", "r²SCAN in the perfect crystal": "not calculated"}, "+2": {"r²SCAN at the core": "3 P at 2.22–2.29 Å, 0.0 μB", "r²SCAN in the perfect crystal": "4 P at 2.25–2.26 Å, 0.0 μB", "binding_eV": {"r²SCAN": 1.85, "HSE06": 1.98}}, "+1": {"r²SCAN at the core": "4 P at 2.21–2.48 Å, 1.0 μB, and metastable, as freeing carriers to a band gains 0.34 eV", "r²SCAN in the perfect crystal": "4 P at 2.34–2.37 Å, 1.0 μB"}, "0": {"r²SCAN at the core": "3 P at 2.24–2.31 Å, 0.0 μB, and metastable, as freeing carriers to a band gains 0.05 eV", "r²SCAN in the perfect crystal": "3 P at 2.25 Å, 0.0 μB"}, "−1": {"r²SCAN at the core": "2 P at 2.18–2.24 Å, 1.0 μB, but not stable while the clean core is neutral, so the core itself may hold these carriers", "r²SCAN in the perfect crystal": "leaves electrons in a band"}, "−2": {"r²SCAN at the core": "2 P at 2.18–2.25 Å, 0.0 μB, but not stable while the clean core is neutral, so the core itself may hold these carriers", "r²SCAN in the perfect crystal": "leaves electrons in a band"}}, "charge_levels": {"about": "Transitions between the charges that count, in eV above the perfect crystal's valence edge, so with no shallow, hydrogen-like ones. HSE06 has only the charges that r²SCAN makes stable, or nearly so, in or near its gap, at the core or in the crystal. The core's are given only within the window in which the clean core stays neutral, as judged by the clean array's bands and by opening or forming a bond to trap two carriers, with like trials of one.", "r²SCAN": {"crystal's_gap": 1.03, "in_the_perfect_crystal": {"+2/+1": 0.7, "+1/0": 0.82}, "window": [0.53, 0.89], "at_the_core": "none found", "binding_eV_with_the_Fermi_level_at_the_window's_ends": [1.85, 1.59]}, "HSE06": {"crystal's_gap": 1.36, "in_the_perfect_crystal": {"+2/+1": 1.0, "+1/0": 1.05}, "window": [0.81, 1.2], "at_the_core": "none found", "binding_eV_with_the_Fermi_level_at_the_window's_ends": [1.98, 1.63]}}, "by_place": {"about": "r²SCAN's binding at each unlike place that it relaxed, with the charge 0 there and in the perfect crystal. It leaves out 1 where the defect didn't hold that charge or the other dislocation changed, which may be lower.", "columns": ["x from the core's middle (Å)", "y", "the clean site's volume (% over the crystal's)", "nearest atoms", "binding (eV)"], "rows": [[5.2, -2.4, -2.6, "3 P at 2.24–2.31 Å", 1.25], [-1.9, -2.5, -4.9, "4 P at 2.24–2.77 Å", 1.12], [-1.8, 1.3, -2.5, "3 P at 2.25–2.28 Å", 1.06], [1.6, -2.2, -6.5, "3 P at 2.15–2.31 Å", 1.0], [-2.7, 0.2, -2.5, "2 P at 2.15–2.23 Å", 0.65], [4.8, -2.6, -2.6, "3 P at 2.18–2.26 Å", 0.46], [1.6, 4.4, 8.2, "3 P at 2.29–2.35 Å", 0.41], [1.7, -3.8, -6.5, "3 P at 2.18–2.27 Å", 0.29], [-8.3, 11.3, 0.0, "4 P at 2.30–2.80 Å", 0.03, "between the dislocations"]]}, "structures_in_r²SCAN": {"about": "Of the main states. Atoms are given in Å from the guest, with z along the line, and at the core y normal to {111}. The crystal's nearest neighbours are 2.56 Å apart. A Löwdin charge depends on its basis, and suits only a comparison of the two places.", "clean_core": {"period_ang": 4.18, "in_8.35_ang_of_line": {"rings_of_3_4_5_or_7_atoms": {"5": 2, "7": 6}, "atoms_without_their_four_usual_neighbours": {"P bonded to 2 In and 1 P": 2, "P bonded to 3 In and 1 P": 2}}, "shortest_and_longest_bonds_ang": {"In–P": [2.49, 2.72], "P–P": [2.21, 2.21]}, "least_and_greatest_bond_angle_deg": [83, 136]}, "at_the_core": {"ang_from_the_core's_middle": 3.0, "side": "the extra half-plane's (compressed)", "clean_site's_Voronoi_volume_percent_over_the_crystal's": -6.5, "clean_site's_neighbours": {"P": 4}, "electron's_potential_energy_at_the_clean_site_over_the_far_atoms'_eV": 0.39, "nearest_atoms": "3 P at 2.22–2.29 Å", "ang_off_its_site": 0.13, "host_atoms_that_moved_over_0.3_bonds": 1, "Lowdin_charge_e": 0.18, "moment_added_to_the_cell_muB": 0.0, "charge_correction_eV": 0.22, "atoms": ["P 0.00 0.00 0.00", "P -2.02 -0.91 0.18", "P 1.01 -0.89 1.76", "P 0.99 -0.83 -1.89", "In 3.32 0.14 1.54", "In -3.23 -0.03 -1.86", "In 1.46 3.41 -1.18", "P 2.72 2.60 0.99", "In -3.25 0.01 2.32", "In -0.05 0.04 4.02", "P -2.71 2.49 -1.68", "In -2.24 -3.46 0.09", "In 1.23 -3.44 1.95", "In -0.06 -0.13 -4.15", "In 3.33 0.15 -2.50", "In 1.22 -3.39 -2.13", "P -0.87 3.31 -2.48", "P -2.53 2.45 2.67"]}, "in_the_perfect_crystal": {"nearest_atoms": "4 P at 2.25–2.26 Å", "ang_off_its_site": 0.0, "host_atoms_that_moved_over_0.3_bonds": 0, "Lowdin_charge_e": 0.51, "moment_added_to_the_cell_muB": 0.0, "charge_correction_eV": 0.22, "atoms": ["P 0.00 0.00 0.00", "P 0.00 2.25 0.00", "P -2.13 -0.75 0.00", "P 1.06 -0.75 -1.85", "P 1.06 -0.75 1.85", "In -1.22 3.34 -2.11", "In -3.56 0.04 -2.11", "In 3.61 0.04 -2.03", "In 3.61 0.04 2.03", "In 2.44 3.34 0.00", "In -3.56 0.04 2.12", "In 1.17 -3.42 2.03", "In -1.22 3.34 2.12", "In 1.17 -3.42 -2.02", "In -2.34 -3.42 0.00", "In -0.05 0.04 -4.15", "In -0.05 0.04 4.16"]}}, "run_times": ["r²SCAN relaxation of the host alone in the dipole's cell, with a search for lower electronic states, in our DFT code (576 atoms): 53 s on one H200.", "a search of a defect's sites and shapes, with the learned potential PET-MAD, 2 runs (576 atoms): 280 to 303 s each on 16 vCPUs (AMD EPYC).", "r²SCAN relaxation of the defect in the dipole's cell, with a search for lower electronic states, in our DFT code, 46 runs (576 atoms): 52 to 437 s each on one H100.", "relaxations with a learned potential, and not DFT, 11 runs (576 atoms): 2 to 12 s each on one shared H100.", "r²SCAN relaxation of the host after the guest has left, in the dipole's cell, with a search for lower electronic states, in our DFT code, 7 runs (576 atoms): 51 to 76 s each on one H100.", "HSE06 single point of the defect in the dipole's cell, with a search for lower electronic states, in our DFT code, 4 runs (576 atoms): 118 to 134 s each on one H100.", "HSE06 single point of the host alone in the dipole's cell, with a search for lower electronic states, in our DFT code (576 atoms): 116 s on one H100.", "r²SCAN relaxation of carriers that the clean core traps, in the dipole's cell, with a search for lower electronic states, in our DFT code (576 atoms): 379 s on one H200.", "HSE06 single point of carriers that the clean core traps, in the dipole's cell, with a search for lower electronic states, in our DFT code (576 atoms): 240 s on one H200.", "r²SCAN relaxation of carriers that the clean core traps, in the dipole's cell, with a search for lower electronic states, in our DFT code, 7 runs (576 atoms): 55 to 415 s each on one H100.", "HSE06 single point of carriers that the clean core traps, in the dipole's cell, with a search for lower electronic states, in our DFT code, 2 runs (576 atoms): 127 to 142 s each on one H100.", "dielectric-dependent r²SCAN hybrid single point of the defect in the dipole's cell, with a search for lower electronic states, in our DFT code (576 atoms): 159 s on one H100.", "dielectric-dependent r²SCAN hybrid single point of the host alone in the dipole's cell, with a search for lower electronic states, in our DFT code (576 atoms): 153 s on one H100.", "r²SCAN relaxation of the host alone in the perfect supercell, with a search for lower electronic states, in our DFT code (576 atoms): 46 s on one H100.", "r²SCAN relaxation of the defect in the perfect supercell, with a search for lower electronic states, in our DFT code, 14 runs (576 atoms): 49 to 140 s each on one H100.", "HSE06 single point of the defect in the perfect supercell, with a search for lower electronic states, in our DFT code, 3 runs (576 atoms): 130 to 138 s each on one H100.", "HSE06 single point of the host alone in the perfect supercell, with a search for lower electronic states, in our DFT code (576 atoms): 111 s on one H200.", "dielectric-dependent r²SCAN hybrid single point of the defect in the perfect supercell, with a search for lower electronic states, in our DFT code (576 atoms): 163 s on one H100.", "dielectric-dependent r²SCAN hybrid single point of the host alone in the perfect supercell, with a search for lower electronic states, in our DFT code (576 atoms): 148 s on one H200."]}